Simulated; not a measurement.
{"reaction": "[In(H₂O)₆]³⁺ + CH₃S⁻ ⇌ [In(CH₃S)(H₂O)₅]²⁺ + H₂O", "what": "Binding of CH₃S⁻, to give In(III) with 1 × methanethiolate, at a net charge of +2", "ligand": {"name": "methanethiolate", "as_a_neutral_molecule": "CH₄S", "SMILES_without_its_movable_protons,_and_with_its_donors_numbered": "C[S-:1]"}, "about": "An equilibrium in water at 25 °C and infinite dilution, of the sort that decides what wet etches, cleans and polishes dissolve and keep in solution. A complex here has one central atom, and is given in its lowest form found, with whatever number of bound waters that has. Ions and ligands are crossed to fill series, so many of these species would really precipitate, polymerise or react further, or form too slowly to be seen, and none of that is considered.", "series": ["Binding of CH₃S⁻, to give M(III) with 1 × methanethiolate, at a net charge of +2", "Binding of L, with a charge of −1, to give In(III) with 1 × L, at a net charge of +2", "Binding of CH₃S⁻, to give In(III) with n × methanethiolate, at a net charge of +3 − n"], "method": {"solvent": "There are two models of the water, both inside a continuum. The fuller one gives each solute 12 explicit outer waters, beyond any that are bound to its centre. The other has no outer waters. The continuum has no hydrogen bonds, and hydrates small or highly charged ions too weakly, so without outer waters a reaction that neutralises charge is often too favourable by many powers of ten.", "structures": "The learned potential OrbMol-v2, with a cheap continuum and corrections from DFT, searched the number of bound waters, the donors, the protons' places, the shape and the conformation. The lowest forms were then relaxed in B3LYP-D4 by PySCF, in C-PCM water with SMD's radii, with def2-SVP on H to F, def2-TZVP on heavier atoms (less the main groups' f functions), and diffuse functions on N, chalcogens and halogens. They were ranked by their free energy in ωB97M-V, the main method, less 8 kJ/mol for each bound water, which is our estimate of its gain from outer waters. The lowest was given outer waters, as were any close second and any likely form with one or two more bound waters, which may last only among outer ones. The lowest of those was then taken, by that method and the potential's vibrations, or by DFT's own where those were in doubt. It's used in every method. The model with no outer waters uses the form from which that cluster was begun, which needn't be its own lowest. Except under its clusters, a species is described below as it is with no outer waters.", "outer_waters": "The learned potential searched about 250 arrangements of the outer waters on that form, and B3LYP-D4 relaxed the whole of the likeliest cluster in which the solute keeps its protons and ligands. Its vibrations are from one-sided differences of DFT's forces, less the potential's estimate of their anharmonic error. A solute X has the chemical potential of X(H₂O)₁₂, less that of (H₂O)₁₂ at a twelfth of the liquid's concentration. One minimum so stands for the liquid's many arrangements. Bound waters may come off as it relaxes, which leaves more than 12 outer ones, and those further ones are subtracted at water's own chemical potential. The solute's conformation isn't searched again among the waters, so it may keep an inner hydrogen bond that they would really open. A free ligand, or an ion with only water's ligands, usually has the mean of two or three independent searches. Any CCSD(T) value with outer waters is ωB97M-V's, plus what CCSD(T) changes in the reaction without them, in which each proton is for this counted as H₃O⁺ less H₂O. There is none if a species has another form among the waters.", "free_energies": "All methods share the terms for nuclear motion: a rigid rotor with B3LYP-D4's unscaled harmonic vibrations, from differences of its forces, with Grimme's free-rotor entropy for modes under about 100 cm⁻¹. Small imaginary wavenumbers, which waters' nearly free turns often give, count as real. The terms include the spin's multiplicity and the symmetry number, which for a complex and its clusters is that of its donors on the nearest ideal polyhedron, halved if it's chiral and its ligand isn't. A linear complex has the whole molecule's, if that is larger. Other forms, conformers and orbital degeneracy aren't counted. Solutes are at 1 mol/L, and water is the pure liquid.", "energies": "Final energies are single points by PySCF, in the def2-TZVPD basis with density fitting, in SMD's continuum of water at 25 °C, with SMD18's radii for Br and I and at least 2 Å for each metal. Elements past Kr have def2's scalar-relativistic core potentials, and there is no other relativity, no spin–orbit coupling and no counterpoise correction. The second continuum is C-PCM, with 1.2 times the van der Waals radii (1.32 Å for H, and at least 2.4 Å for metals) and no surface tensions. The values in a vacuum are on the same structures. There most ions with two or more negative charges don't bind their last electrons, which only the basis holds in. CCSD(T) is a composite estimate of its basis limit in a vacuum, with ωB97M-V's solvation energy added: Hartree–Fock in quadruple zeta, MP2's correlation extrapolated from triple and quadruple zeta (both by PySCF), and Psi4's DLPNO-CCSD(T) less its local MP2 in triple zeta, with its normal cut-offs, but for a tight one on pairs and looser ones on triples. The bases are jun-cc-pV(n+d)Z for H, B to F and Al to Cl, cc-pwCVnZ for the d block, and aug-cc-pwCVnZ less its highest diffuse shell for the heavier p block, with core potentials from Cu on. The d block's outer cores and the heavier p block's d shells are correlated, and other cores are frozen. On 14 small reactions of ours, the local approximation was 0.014 eV (0.6% of their mean size) from canonical CCSD(T) on average, and at most 0.04 eV (3%), and bound every complex a little too weakly.", "water": "With outer waters, a water molecule's chemical potential is the step from (H₂O)₁₂ to (H₂O)₁₃, by the means of about 16 searches of each. Without them, it's that of one molecule in the continuum, at 55.34 mol/L.", "properties": "Charges, spins and Wiberg's bond orders are of ωB97M-V's orbitals in SMD, in intrinsic atomic orbitals that are built on the free atoms' Hartree–Fock orbitals. The frontier levels are that calculation's too, where the lowest empty one is often a diffuse state, and the dipole is about the centre of mass.", "tests": "Of 464 species that were searched again with twice the starts, 13 came out over 14 kJ/mol lower with outer waters, which is 2.5 powers of ten in a constant, and 13 as much higher. The largest fall was 25 kJ/mol. Of 925 searches of outer waters on ions that had several, 1 ended over 25 kJ/mol above their middle one, or the lower of two. Such a stray is left out, but wouldn't be noticed in a complex with a ligand, which nearly always has only one. In 189 reactions with no outer waters, ωB97M-V/def2-QZVPPD was 2.9 kJ/mol from the main method on average (4.2% of their free energies' mean size). In 189 reactions with no outer waters, ωB97M-V by Psi4 was 0.9 kJ/mol from the main method on average (1.3% of their free energies' mean size).", "runs": "The runs below include those on rival forms, whose warnings needn't apply to the forms that are used."}, "doubts": ["Some of these results are doubtful; see the notes after them."], "results": [{"model": "with 12 outer waters", "equation": "[In(H₂O)₆]³⁺ + CH₃S⁻ ⇌ [In(CH₃S)(H₂O)₅]²⁺ + H₂O", "known_error": "Against 553 binding constants that were measured, or follow from measured constants, ωB97M-V's values with 12 outer waters were 2.5 powers of ten off on average (50% of their mean size), with a mean error of +1.8. The other methods' average misses were: PBE0-D3(BJ) 3.3, r²SCAN-D4 2.9, CCSD(T) 2.5 (on 131). Between like-charged cases that differ only in the ion or the ligand, the 2741 changes were off by 67% of their measured mean size, and 92% of the 1754 of a power of ten or more had the right sign. Within one oxidation state, the 2708 changes were off by 67% of their measured mean size, and 92% of the 1736 of a power of ten or more had the right sign. The check of ωB97M-V, whose marks were 2 powers of ten, 50% and 85%, was missed. For the 270 with a ligand that we class, like this one, as binding by one donor, the mean error was +0.3, with a standard deviation of 1.9. For the 51 with this case's charges, the mean error was +0.3, with a standard deviation of 2.1. For the 17 with this ion, the mean error was +0.4, with a standard deviation of 2.4. Too few have this ligand to give an error for those.", "scatter": "Independent searches of one solute's outer waters scatter by about 6 kJ/mol, which here is a standard deviation of about 1.4 in the value.", "log₁₀ K of binding": {"ωB97M-V": 11.4, "PBE0-D3(BJ)": 11.7, "r²SCAN-D4": 11.3, "CCSD(T)": 12.3}, "agreement": "The 4 methods agree in sign, and span 1.0, or 9% of ωB97M-V's value. They share the structures and the model of the water, whose errors aren't in that spread."}, {"model": "with no outer waters", "equation": "[In(H₂O)₆]³⁺ + CH₃S⁻ ⇌ [In(CH₃S)(H₂O)₅]²⁺ + H₂O", "known_error": "Against 553 binding constants that were measured, or follow from measured constants, ωB97M-V's values with no outer waters were 9.3 powers of ten off on average (185% of their mean size), with a mean error of +9.3. The other methods' average misses were: PBE0-D3(BJ) 10.0, r²SCAN-D4 10.1, LC-ωPBE-D3(BJ) 10.4, CCSD(T) 9.1 (on 188). Between like-charged cases that differ only in the ion or the ligand, the 2741 changes were off by 121% of their measured mean size, and 93% of the 1754 of a power of ten or more had the right sign. Within one oxidation state, the 2708 changes were off by 120% of their measured mean size, and 93% of the 1736 of a power of ten or more had the right sign. The check of ωB97M-V, whose marks were 2 powers of ten, 50% and 85%, was missed. For the 270 with a ligand that we class, like this one, as binding by one donor, the mean error was +6.9, with a standard deviation of 5.1. For the 51 with this case's charges, the mean error was +10.5, with a standard deviation of 5.4. For the 17 with this ion, the mean error was +11.2, with a standard deviation of 5.1. Too few have this ligand to give an error for those.", "log₁₀ K of binding": {"ωB97M-V": 25.2, "PBE0-D3(BJ)": 27.0, "r²SCAN-D4": 26.3, "LC-ωPBE-D3(BJ)": 26.2, "CCSD(T)": 26.1}, "agreement": "The 5 methods agree in sign, and span 1.8, or 7% of ωB97M-V's value. They share the structures and the model of the water, whose errors aren't in that spread.", "in_another_continuum": {"ωB97M-V in C-PCM": 29.2}}], "free_energy's_parts_kJ_per_mol": {"ωB97M-V energy in a vacuum": -1422.0, "ωB97M-V SMD solvation": 1269.9, "B3LYP-D4 nuclear motion, with spin and symmetry": 8.2, "total with no outer waters": -143.8, "ωB97M-V change to the model with outer waters": 78.7, "total with 12 outer waters": -65.2}, "species": [{"species": "[In(H₂O)₆]³⁺", "spin": "singlet", "coordination_number": 6, "shape": "octahedral", "bonds_to_the_centre": [{"donor": "H₂O", "B3LYP-D4_lengths_Å": [2.191, 2.192, 2.193, 2.193, 2.197, 2.199], "ωB97M-V_bond_orders": [0.33, 0.33, 0.33, 0.33, 0.33, 0.33]}], "ωB97M-V_charges_e": {"In": 1.79, "H₂O, on average": 0.2}, "most_positive_proton": {"on": "O", "ωB97M-V_charge_e": 0.451, "B3LYP-D4_bond_length_Å": 0.974}, "ωB97M-V_levels_eV": {"highest filled": -13.05, "lowest empty": -0.287}, "ωB97M-V_dipole_D": 6.04, "ωB97M-V_SMD_solvation_energy_kJ_per_mol": -1974.4, "CCSD_T1_diagnostic": 0.0109, "B3LYP-D4_zero_point_energy_kJ_per_mol": 389.9, "symmetry_number": 24, "searched": {"relaxations by the learned potential": 264, "constitutions ranked by DFT": 9, "forms that DFT began to relax": 6}, "other_forms": [{"form": "[In(H₂O)₇]³⁺", "spin": "singlet", "shape": "capped trigonal prismatic", "donors": {"H₂O": 7}, "free_energy_above_it_with_no_outer_waters_kJ_per_mol": {"ωB97M-V": 15.3, "PBE0-D3(BJ)": 21.7, "r²SCAN-D4": 11.4, "LC-ωPBE-D3(BJ)": 23.9}}, {"form": "[In(H₂O)₈]³⁺", "spin": "singlet", "shape": "square antiprismatic", "donors": {"H₂O": 8}, "free_energy_above_it_with_no_outer_waters_kJ_per_mol": {"ωB97M-V": 23.5, "PBE0-D3(BJ)": 35.5, "r²SCAN-D4": 18.6, "LC-ωPBE-D3(BJ)": 40.1}}], "forms_compared_with_outer_waters": {"about": "Each is from its own search, and as DFT left it. Their free energies are by ωB97M-V and the learned potential's vibrations, and are unsure by about 10 kJ/mol. ", "forms": [{"form": "[In(H₂O)₆]³⁺", "spin": "singlet", "shape": "octahedral", "donors": {"H₂O": 6}, "free_energy_kJ_per_mol": 0}, {"form": "[In(H₂O)₈]³⁺", "spin": "singlet", "shape": "dodecahedral", "donors": {"H₂O": 8}}]}, "its_clusters_with_outer_waters": [{"hydrogen_bonds_given_to_the_outer_waters": 12, "hydrogen_bonds_taken_from_them": 3, "ωB97M-V_charge_on_them_e": 0.91, "B3LYP-D4_bonds_to_the_centre_Å": {"H₂O": [2.196, 2.199, 2.2, 2.203, 2.204, 2.215]}, "ωB97M-V_chemical_potential_less_that_with_no_outer_waters_kJ_per_mol": -68.6}, {"hydrogen_bonds_given_to_the_outer_waters": 12, "hydrogen_bonds_taken_from_them": 2, "ωB97M-V_charge_on_them_e": 0.98, "B3LYP-D4_bonds_to_the_centre_Å": {"H₂O": [2.168, 2.185, 2.198, 2.198, 2.219, 2.233]}, "ωB97M-V_chemical_potential_less_that_with_no_outer_waters_kJ_per_mol": -74.7}]}, {"species": "CH₃S⁻", "spin": "singlet", "ωB97M-V_most_negative_donor's_charge_e": -0.85, "ωB97M-V_levels_eV": {"highest filled": -6.916, "lowest empty": 1.245}, "ωB97M-V_dipole_D": 3.99, "ωB97M-V_SMD_solvation_energy_kJ_per_mol": -248.8, "CCSD_T1_diagnostic": 0.0096, "B3LYP-D4_zero_point_energy_kJ_per_mol": 94.8, "symmetry_number": 3, "searched": {"relaxations by the learned potential": 88, "constitutions ranked by DFT": 1, "forms that DFT began to relax": 1}, "its_clusters_with_outer_waters": [{"hydrogen_bonds_given_to_the_outer_waters": 0, "hydrogen_bonds_taken_from_them": 5, "ωB97M-V_charge_on_them_e": -0.41, "ωB97M-V_chemical_potential_less_that_with_no_outer_waters_kJ_per_mol": -42.9}, {"hydrogen_bonds_given_to_the_outer_waters": 0, "hydrogen_bonds_taken_from_them": 4, "ωB97M-V_charge_on_them_e": -0.39, "ωB97M-V_chemical_potential_less_that_with_no_outer_waters_kJ_per_mol": -34.1}, {"hydrogen_bonds_given_to_the_outer_waters": 0, "hydrogen_bonds_taken_from_them": 5, "ωB97M-V_charge_on_them_e": -0.42, "ωB97M-V_chemical_potential_less_that_with_no_outer_waters_kJ_per_mol": -40.4}]}, {"species": "[In(CH₃S)(H₂O)₅]²⁺", "spin": "singlet", "coordination_number": 6, "shape": "distorted octahedral", "opposite_each_other": ["H₂O and H₂O", "H₂O and H₂O", "H₂O and thiol S of CH₃S"], "bonds_to_the_centre": [{"donor": "thiol S of CH₃S", "B3LYP-D4_lengths_Å": [2.429], "ωB97M-V_bond_orders": [0.89]}, {"donor": "H₂O", "B3LYP-D4_lengths_Å": [2.249, 2.274, 2.276, 2.28, 2.284], "ωB97M-V_bond_orders": [0.28, 0.28, 0.27, 0.28, 0.27]}], "ωB97M-V_charges_e": {"In": 1.46, "CH₃S": -0.33, "H₂O, on average": 0.17}, "most_positive_proton": {"on": "O", "ωB97M-V_charge_e": 0.442, "B3LYP-D4_bond_length_Å": 0.973}, "ωB97M-V_levels_eV": {"highest filled": -8.947, "lowest empty": -0.068}, "ωB97M-V_dipole_D": 9.64, "ωB97M-V_SMD_solvation_energy_kJ_per_mol": -922.5, "CCSD_T1_diagnostic": 0.0119, "B3LYP-D4_zero_point_energy_kJ_per_mol": 425.3, "symmetry_number": 4, "searched": {"relaxations by the learned potential": 132, "constitutions ranked by DFT": 9, "forms that DFT began to relax": 6}, "other_forms": [{"form": "[In(CH₃S)(H₂O)₆]²⁺", "spin": "singlet", "shape": "pentagonal bipyramidal", "donors": {"thiol S of CH₃S": 1, "H₂O": 6}, "free_energy_above_it_with_no_outer_waters_kJ_per_mol": {"ωB97M-V": 17.7, "PBE0-D3(BJ)": 22.7, "r²SCAN-D4": 16.1, "LC-ωPBE-D3(BJ)": 24.7}}], "B3LYP-D4_harmonic_wavenumbers_cm⁻¹": "73i 16 39 66 71 88 97 105 111 114 124 138 149 160 172 173 216 263 283 313 318 335 362 452 460 474 486 517 623 631 644 651 659 687 963 972 1328 1424 1436 1572 1580 1585 1588 1590 3046 3147 3160 3724 3725 3726 3728 3730 3801 3801 3802 3802 3804", "B3LYP-D4_atoms_Å": "In 0.000 0.000 0.000; C -0.157 -2.869 -1.655; S -0.050 -1.107 -2.162; H 0.695 -3.155 -1.025; H -0.130 -3.460 -2.582; H -1.096 -3.076 -1.126; O 0.897 2.005 -0.627; O -2.022 1.052 -0.086; O -0.843 -1.575 1.407; O 0.083 1.077 1.973; O 2.045 -0.639 0.769; H 0.293 2.563 -1.148; H 1.711 1.932 -1.155; H -2.403 1.273 0.782; H -2.717 0.571 -0.567; H -0.172 -2.201 1.729; H -1.548 -2.124 1.022; H -0.632 0.846 2.591; H 0.078 2.047 1.905; H 2.722 -0.784 0.086; H 2.444 -0.027 1.413", "forms_compared_with_outer_waters": {"about": "Each is from its own search, and as DFT left it. Their free energies are by ωB97M-V and the learned potential's vibrations, and are unsure by about 10 kJ/mol. ", "forms": [{"form": "[In(CH₃S)(H₂O)₅]²⁺", "spin": "singlet", "shape": "octahedral", "donors": {"thiol S of CH₃S": 1, "H₂O": 5}, "free_energy_kJ_per_mol": 0}, {"form": "[In(CH₃S)(H₂O)₆]²⁺", "spin": "singlet", "shape": "pentagonal bipyramidal", "donors": {"thiol S of CH₃S": 1, "H₂O": 6}, "free_energy_kJ_per_mol": 27}]}, "its_clusters_with_outer_waters": [{"hydrogen_bonds_given_to_the_outer_waters": 10, "hydrogen_bonds_taken_from_them": 4, "ωB97M-V_charge_on_them_e": 0.65, "B3LYP-D4_bonds_to_the_centre_Å": {"thiol S of CH₃S": [2.477], "H₂O": [2.225, 2.252, 2.254, 2.263, 2.277]}, "ωB97M-V_chemical_potential_less_that_with_no_outer_waters_kJ_per_mol": -41.2}], "the_first_cluster's_B3LYP-D4_atoms_Å": "In 0.000 0.000 0.000; C 0.508 -2.184 -2.512; S -0.679 -0.813 -2.239; H 1.535 -1.809 -2.598; H 0.224 -2.674 -3.454; H 0.451 -2.917 -1.697; O 0.671 2.089 -0.611; O -2.035 0.888 0.438; O -0.569 -1.894 1.078; O 0.496 0.710 2.081; O 2.064 -0.830 0.030; H -0.018 2.538 -1.170; H 1.477 2.087 -1.207; H -2.034 1.625 1.116; H -2.528 1.236 -0.363; H 0.049 -2.205 1.799; H -1.463 -1.807 1.486; H -0.220 0.508 2.747; H 0.610 1.696 2.108; H 2.728 -0.582 -0.678; H 2.517 -0.766 0.904; O -1.515 0.350 3.810; H -2.143 -0.275 3.379; H -1.363 0.017 4.707; O 0.630 3.390 1.795; H 1.364 3.954 2.081; H 0.786 3.172 0.848; O 0.439 1.564 -4.081; H 0.351 1.376 -5.028; H 0.114 0.756 -3.609; O -1.004 3.196 -2.438; H -0.970 4.151 -2.603; H -0.536 2.764 -3.192; O -2.046 2.739 2.377; H -1.162 3.146 2.270; H -1.921 2.070 3.081; O 1.081 -2.751 3.008; H 1.830 -2.113 2.982; H 1.469 -3.610 2.782; O -3.270 1.887 -1.681; H -3.515 1.231 -2.351; H -2.518 2.396 -2.071; O 2.587 2.118 -2.454; H 1.949 1.991 -3.193; H 3.015 2.999 -2.584; O 3.794 -0.210 -1.872; H 4.691 -0.071 -1.534; H 3.469 0.688 -2.140; O 3.789 4.569 -2.666; H 4.595 4.566 -3.208; H 3.225 5.245 -3.074; O 2.807 -0.640 2.640; H 3.567 -0.235 3.084; H 2.072 0.013 2.670; O -2.992 -1.128 2.044; H -3.881 -1.509 1.991; H -2.944 -0.406 1.377"}], "notes_on_the_results": {"doubts": ["CH₃S⁻: In a cluster with outer waters: It has an imaginary wavenumber of 119i cm⁻¹, which was counted as real, so it may not be a minimum."]}, "run_times": ["a search by a learned potential (OrbMol-v2, with a cheap continuum), with single points by B3LYP-D4 in C-PCM water in PySCF, 3 runs (3 to 25 atoms): 18 to 179 s each on 8 vCPUs (AMD EPYC).", "relaxation of the likeliest forms by B3LYP-D4 in C-PCM water, in PySCF, 3 runs (19 to 25 atoms): 99 to 985 s each on 8 vCPUs (AMD EPYC, Intel Xeon).", "a search by a learned potential (OrbMol-v2, with a cheap continuum), with single points and forces by B3LYP-D4 in C-PCM water in PySCF, 2 runs (24 to 25 atoms): 262 to 411 s each on 8 vCPUs (AMD EPYC).", "relaxation of the likeliest forms by B3LYP-D4 in C-PCM water, in PySCF, 2 runs (3 to 5 atoms): 17 to 29 s each on 4 vCPUs (AMD EPYC).", "vibrations by B3LYP-D4 in C-PCM water, in PySCF, 2 runs (3 to 5 atoms): 5 to 18 s each on 4 vCPUs (AMD EPYC).", "def2-TZVPD single points in PySCF, in four functionals in SMD water, and in ωB97M-V also in C-PCM and a vacuum, 10 runs (3 to 25 atoms): 11 to 607 s each on 4 vCPUs (AMD EPYC, Intel Xeon).", "vibrations by B3LYP-D4 in C-PCM water, in PySCF, 5 runs (19 to 25 atoms): 238 to 568 s each on 16 vCPUs (AMD EPYC, Intel Xeon).", "a search of outer waters by a learned potential (OrbMol-v2, with a cheap continuum), 9 runs (41 to 61 atoms): 345 to 1,287 s each on 32 vCPUs (AMD EPYC, Intel Xeon).", "relaxation with outer waters by B3LYP-D4 in C-PCM water, in PySCF, 9 runs (41 to 61 atoms): 333 to 2,543 s each on 16 vCPUs (AMD EPYC, Intel Xeon).", "def2-TZVPD single points in PySCF, in three functionals in SMD water, 2 runs (55 atoms): 1,072 to 1,727 s each on 16 vCPUs (AMD EPYC).", "def2-TZVPD single points in PySCF, in three functionals in SMD water, 4 runs (57 to 61 atoms): 494 to 1,000 s each on 32 vCPUs (AMD EPYC, Intel Xeon).", "vibrations with outer waters by B3LYP-D4 in C-PCM water, in PySCF, 9 runs (41 to 57 atoms): 874 to 2,367 s each on 32 vCPUs (AMD EPYC, Intel Xeon).", "def2-TZVPD single points in PySCF, in three functionals in SMD water, 3 runs (41 atoms): 575 to 874 s each on 8 vCPUs (AMD EPYC, Intel Xeon)."]}